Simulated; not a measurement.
{"series": "surface segregation, as the crystal changes (dopant: B; its sublattice: cation sites; face: (001)-2×2; cover: H)", "what_changes": "the crystal", "about": "These values are gathered from the members' own records, and the series may have further members that aren't given here. A pair of members is compared in the methods that have both. The methods disagree on it if two put it in opposite orders, each by more than any stated margin, and it's otherwise too close to tell if one is within that margin. Signs are counted likewise. A percentage is null where the mean size is within the margin. Agreement between methods doesn't show that they're right.", "quantities": [{"quantity": "the segregation energy from a deep layer to the lowest site in the outermost layer of the atoms that it replaces, with any cover left in place, in eV", "methods_and_checks": ["Plane-wave PAW DFT on slabs in the DFT code, with no zero-point terms. The structures were relaxed with r²SCAN+rVV10, and any other method is a single point on those. This sort of step missed our check against measurements. Against 6 measured segregation enthalpies on Si(001) and Ge(001), r²SCAN+rVV10 was off by 0.29 eV on average (53% of their mean size), and too low in 4. On the same structures the error was 0.30 eV (53%) in HSE06-D3(BJ), 0.26 eV (47%) in rev-vdW-DF2, 0.28 eV (51%) in RPBE. Of 9 differences over 0.3 eV between those cases, r²SCAN+rVV10 had the right sign in 8, and was off by 0.39 eV (72%) on average. The references are all one laboratory's, from growth that may not have reached equilibrium, and no compound was checked. RPBE has no dispersion term, so can put a state that dispersion binds, as it does a large adsorbed molecule, far too high. The methods' agreement is therefore also counted without it. "], "members": [{"member": "GaP", "r²SCAN+rVV10": -0.12, "HSE06-D3(BJ)": -0.13, "rev-vdW-DF2": -0.13, "RPBE": -0.18, "ωB97M-V": -0.09}, {"member": "InP", "r²SCAN+rVV10": -0.21, "HSE06-D3(BJ)": -0.17, "rev-vdW-DF2": -0.22, "RPBE": -0.34, "ωB97M-V": -0.13}], "agreement": {"margin": 0.03, "all methods but RPBE": {"on_each_member's_sign": {"agree": 2, "disagree": 0}, "on_each_pair's_order": {"agree": 1, "disagree": 0}}, "all methods": {"on_each_member's_sign": {"agree": 2, "disagree": 0}, "on_each_pair's_order": {"agree": 1, "disagree": 0}}, "HSE06-D3(BJ) against r²SCAN+rVV10": {"on_each_member's_sign": {"agree": 2, "disagree": 0}, "on_each_pair's_order": {"agree": 1, "disagree": 0}, "mean_difference": 0.015, "mean_absolute_difference_as_percent_of_the_mean_size": 15.2, "mean_absolute_difference_in_changes_between_members_as_percent_of_their_mean_size": 55.6}, "rev-vdW-DF2 against r²SCAN+rVV10": {"on_each_member's_sign": {"agree": 2, "disagree": 0}, "on_each_pair's_order": {"agree": 1, "disagree": 0}, "mean_difference": -0.01, "mean_absolute_difference_as_percent_of_the_mean_size": 6.1, "mean_absolute_difference_in_changes_between_members_as_percent_of_their_mean_size": 0.0}, "ωB97M-V against r²SCAN+rVV10": {"on_each_member's_sign": {"agree": 2, "disagree": 0}, "on_each_pair's_order": {"agree": 1, "disagree": 0}, "mean_difference": 0.055, "mean_absolute_difference_as_percent_of_the_mean_size": 33.3, "mean_absolute_difference_in_changes_between_members_as_percent_of_their_mean_size": 55.6}, "RPBE against r²SCAN+rVV10": {"on_each_member's_sign": {"agree": 2, "disagree": 0}, "on_each_pair's_order": {"agree": 1, "disagree": 0}, "mean_difference": -0.095, "mean_absolute_difference_as_percent_of_the_mean_size": 57.6, "mean_absolute_difference_in_changes_between_members_as_percent_of_their_mean_size": 77.8}}}, {"quantity": "the segregation energy from a deep layer to the lowest site in the second outermost layer of the atoms that it replaces, with any cover left in place, in eV", "methods_and_checks": ["Plane-wave PAW DFT on slabs in the DFT code, with no zero-point terms. The structures were relaxed with r²SCAN+rVV10, and any other method is a single point on those. This sort of step missed our check against measurements. Against 6 measured segregation enthalpies on Si(001) and Ge(001), r²SCAN+rVV10 was off by 0.29 eV on average (53% of their mean size), and too low in 4. On the same structures the error was 0.30 eV (53%) in HSE06-D3(BJ), 0.26 eV (47%) in rev-vdW-DF2, 0.28 eV (51%) in RPBE. Of 9 differences over 0.3 eV between those cases, r²SCAN+rVV10 had the right sign in 8, and was off by 0.39 eV (72%) on average. The references are all one laboratory's, from growth that may not have reached equilibrium, and no compound was checked. RPBE has no dispersion term, so can put a state that dispersion binds, as it does a large adsorbed molecule, far too high. The methods' agreement is therefore also counted without it. "], "members": [{"member": "GaP", "r²SCAN+rVV10": -0.47, "HSE06-D3(BJ)": -0.5, "rev-vdW-DF2": -0.44, "RPBE": -0.46, "ωB97M-V": -0.49}, {"member": "InP", "r²SCAN+rVV10": -0.63, "HSE06-D3(BJ)": -0.66, "rev-vdW-DF2": -0.58, "RPBE": -0.63, "ωB97M-V": -0.67}], "agreement": {"margin": 0.03, "all methods but RPBE": {"on_each_member's_sign": {"agree": 2, "disagree": 0}, "on_each_pair's_order": {"agree": 1, "disagree": 0}}, "all methods": {"on_each_member's_sign": {"agree": 2, "disagree": 0}, "on_each_pair's_order": {"agree": 1, "disagree": 0}}, "HSE06-D3(BJ) against r²SCAN+rVV10": {"on_each_member's_sign": {"agree": 2, "disagree": 0}, "on_each_pair's_order": {"agree": 1, "disagree": 0}, "mean_difference": -0.03, "mean_absolute_difference_as_percent_of_the_mean_size": 5.5, "mean_absolute_difference_in_changes_between_members_as_percent_of_their_mean_size": 0.0}, "rev-vdW-DF2 against r²SCAN+rVV10": {"on_each_member's_sign": {"agree": 2, "disagree": 0}, "on_each_pair's_order": {"agree": 1, "disagree": 0}, "mean_difference": 0.04, "mean_absolute_difference_as_percent_of_the_mean_size": 7.3, "mean_absolute_difference_in_changes_between_members_as_percent_of_their_mean_size": 12.5}, "ωB97M-V against r²SCAN+rVV10": {"on_each_member's_sign": {"agree": 2, "disagree": 0}, "on_each_pair's_order": {"agree": 1, "disagree": 0}, "mean_difference": -0.03, "mean_absolute_difference_as_percent_of_the_mean_size": 5.5, "mean_absolute_difference_in_changes_between_members_as_percent_of_their_mean_size": 12.5}, "RPBE against r²SCAN+rVV10": {"on_each_member's_sign": {"agree": 2, "disagree": 0}, "on_each_pair's_order": {"agree": 1, "disagree": 0}, "mean_difference": 0.005, "mean_absolute_difference_as_percent_of_the_mean_size": 0.9, "mean_absolute_difference_in_changes_between_members_as_percent_of_their_mean_size": 6.2}}}]}